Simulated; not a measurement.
{"material": "amorphous Hf₀.₆Zr₀.₄O₂ on SiGe", "family": "amorphous insulators on silicon, germanium and other cubic channels", "design": {"channel": "SiGe", "host": "Hf", "guest": "Zr", "share": 0.4, "nitrogen": 0}, "what": "one periodic stack of amorphous Hf₀.₆Zr₀.₄O₂ and SiGe(001), with two interfaces", "formula": "Hf24Zr16Ge44O96Si44", "method": "A stack is periodic, with two abrupt interfaces on SiGe(001), and has no native oxide, interlayer, hydrogen or fixed charge. The insulator has just enough extra anions to take the electrons of the faces' cut bonds. The channel is an unstrained, ordered cell of eight atoms, and not a random alloy. The insulator was melted and quenched between the faces by the learned potential PET-MAD, with every mass set to 25 u, under restraints that keep the channel whole, its back bonds free of anions, the anions apart and the film unpolarised. Then r²SCAN relaxed it for up to about eight steps at one k-point, with the channel's inner planes held, and lined up the two sides by the potentials at their atoms. The insulator's edges are medians over 6 cells of the glass alone, which PET-MAD quenched and r²SCAN relaxed. They are from PBE0 with 1/ε∞ of exact exchange, in one snapshot of PET-MAD's zero-point and 300 K vibrations. The channel's edges are HSE06's at r²SCAN's lattice, with the valence edge raised as spin–orbit coupling raises r²SCAN's. The code is our DFT code, but for the channel's lattice and spin–orbit shift and the glass's ε∞, which are VASP's.", "check_against_measurements": {"summary": "This method failed its check, against internal photoemission from one group on 12 channels and photoemission from seven groups on silicon. Between channels, a change in the insulator's conduction edge over the channel's valence edge was 0.68 eV off (root mean square), where 0.5 was allowed and predicting no change gives 0.70. A change of insulator was 0.69 eV off for electrons, against 0.64, and 0.87 for holes, against 0.92. Without silica, both were about twice as far off as predicting no change. Against internal photoemission, the conduction edges of insulators other than silica lay 0.5 eV too low on silicon, on average, and 0.5 eV too high on germanium. Barriers for holes were 0.7 eV too high on average, and Al₂O₃'s and HfO₂'s on silicon 0.9 to 2.3 eV too high. Nine of the alloy channels weren't compared, SiGe among them. The channel's gap, which the barrier for electrons subtracts, is unchecked, as are the density, the permittivity and the bonds.", "properties": {}}, "caveats": ["The potential feels no long-range field, and it sets where the ions near the interface end up, and so the interface's dipole. Melting eight pairs again in r²SCAN moved their mean barriers by up to 0.7 eV, and the standard errors leave that out.", "A stack has a gap if r²SCAN gives it over 0.3 eV at its one k-point. The others are averaged in, and the mean is unsound if they are the majority.", "By our own rule, a cell is partly crystallised if its cations' strongest Bragg peak is over half a perfect crystal's. Glassy ones have 0.15 to 0.4 of it, and some lie between.", "The hybrid's gaps of these glasses can miss those of real films by about 2 eV either way. Silica's is 9.9 eV against a measured 8.9 (Afanas'ev and Stesmans, 2000)."], "this_stack": {"electron_barrier_ev": 1.926, "hole_barrier_ev": 2.991, "r2scan_gap_at_one_k_point_ev": 1.256}, "mean_of_all_stacks": {"electron_barrier_ev": 1.803, "hole_barrier_ev": 3.114, "percent_with_a_gap": 90.0}, "partly_crystallised": false, "strongest_bragg_peak_of_the_cations": 0.308, "mean_atom_of_the_channel_faces": {"bonds_to_insulator_anions": 2.0, "bonds_to_insulator_cations": 0.0, "bonds_along_the_face": 0.125, "share_with_under_four_bonds": 0.0}, "largest_force_left_ev_angstrom": 0.031, "quench_ps": 13.8, "structure_from_learned_potential": {"lattice_angstrom": [[11.106, 0.0, 0.0], [0.0, 11.106, 0.0], [0.0, 0.0, 32.187]], "sites_fractional": [["Si", 0.9341, 0.9403, 0.435], ["Ge", 0.2708, 0.2567, 0.427], ["Si", 0.0062, 0.5555, 0.4426], ["Ge", 0.2435, 0.7281, 0.43], ["Si", 0.5267, 0.0204, 0.4331], ["Ge", 0.7289, 0.2324, 0.4257], ["Si", 0.4749, 0.4697, 0.4327], ["Ge", 0.7548, 0.7973, 0.4288], ["Si", 0.1217, 0.3614, 0.3872], ["Ge", 0.3844, 0.1146, 0.388], ["Si", 0.1101, 0.8729, 0.394], ["Ge", 0.379, 0.6132, 0.3868], ["Si", 0.6142, 0.3754, 0.3868], ["Ge", 0.8803, 0.1115, 0.3907], ["Si", 0.6144, 0.8852, 0.3842], ["Ge", 0.8695, 0.6377, 0.3928], ["Si", 0.9987, 0.2404, 0.3454], ["Ge", 0.2405, 0.9963, 0.348], ["Si", 0.0007, 0.749, 0.3466], ["Ge", 0.2427, 0.4961, 0.3446], ["Si", 0.5, 0.2465, 0.3442], ["Ge", 0.7471, 0.0031, 0.3434], ["Si", 0.4996, 0.7467, 0.3452], ["Ge", 0.7475, 0.5032, 0.3476], ["Si", 0.1223, 0.125, 0.3019], ["Ge", 0.3778, 0.375, 0.3019], ["Si", 0.1223, 0.625, 0.3019], ["Ge", 0.3778, 0.875, 0.3019], ["Si", 0.6223, 0.125, 0.3019], ["Ge", 0.8778, 0.375, 0.3019], ["Si", 0.6223, 0.625, 0.3019], ["Ge", 0.8778, 0.875, 0.3019], ["Si", 0.0027, 0.0, 0.2588], ["Ge", 0.2472, 0.25, 0.2588], ["Si", 0.0027, 0.5, 0.2588], ["Ge", 0.2472, 0.75, 0.2588], ["Si", 0.5027, 0.0, 0.2588], ["Ge", 0.7472, 0.25, 0.2588], ["Si", 0.5027, 0.5, 0.2588], ["Ge", 0.7472, 0.75, 0.2588], ["Si", 0.1223, 0.375, 0.2157], ["Ge", 0.3778, 0.125, 0.2157], ["Si", 0.1223, 0.875, 0.2157], ["Ge", 0.3778, 0.625, 0.2157], ["Si", 0.6223, 0.375, 0.2157], ["Ge", 0.8778, 0.125, 0.2157], ["Si", 0.6223, 0.875, 0.2157], ["Ge", 0.8778, 0.625, 0.2157], ["Si", 0.0027, 0.25, 0.1725], ["Ge", 0.2472, 0.0, 0.1725], ["Si", 0.0027, 0.75, 0.1725], ["Ge", 0.2472, 0.5, 0.1725], ["Si", 0.5027, 0.25, 0.1725], ["Ge", 0.7472, 0.0, 0.1725], ["Si", 0.5027, 0.75, 0.1725], ["Ge", 0.7472, 0.5, 0.1725], ["Si", 0.1223, 0.125, 0.1294], ["Ge", 0.3778, 0.375, 0.1294], ["Si", 0.1223, 0.625, 0.1294], ["Ge", 0.3778, 0.875, 0.1294], ["Si", 0.6223, 0.125, 0.1294], ["Ge", 0.8778, 0.375, 0.1294], ["Si", 0.6223, 0.625, 0.1294], ["Ge", 0.8778, 0.875, 0.1294], ["Si", 0.006, 0.0008, 0.0853], ["Ge", 0.2506, 0.2496, 0.0872], ["Si", 0.0057, 0.5005, 0.0855], ["Ge", 0.253, 0.7491, 0.0849], ["Si", 0.5088, 0.9956, 0.0852], ["Ge", 0.7534, 0.2476, 0.0855], ["Si", 0.5037, 0.5007, 0.0869], ["Ge", 0.753, 0.7487, 0.0854], ["Si", 0.1334, 0.3797, 0.0444], ["Ge", 0.3901, 0.1329, 0.0456], ["Si", 0.132, 0.8792, 0.0423], ["Ge", 0.396, 0.6345, 0.0428], ["Si", 0.6285, 0.3796, 0.0455], ["Ge", 0.892, 0.1328, 0.0407], ["Si", 0.6353, 0.8759, 0.0406], ["Ge", 0.8938, 0.6337, 0.0417], ["Si", 0.0407, 0.2411, 0.9996], ["Ge", 0.2524, 0.0234, 0.0023], ["Si", 0.9954, 0.7811, 0.9979], ["Ge", 0.2609, 0.5106, 0.0032], ["Si", 0.532, 0.2377, 0.0034], ["Ge", 0.7664, 0.0048, 0.997], ["Si", 0.5467, 0.7254, 0.9978], ["Ge", 0.7489, 0.5139, 0.0038], ["O", 0.7766, 0.2964, 0.4731], ["O", 0.1307, 0.9329, 0.6287], ["O", 0.407, 0.828, 0.5569], ["O", 0.4971, 0.7844, 0.9559], ["O", 0.0575, 0.1756, 0.6431], ["O", 0.8074, 0.5977, 0.6357], ["Hf", 0.6249, 0.4199, 0.8434], ["O", 0.5206, 0.9435, 0.7881], ["O", 0.0261, 0.7799, 0.8702], ["O", 0.2476, 0.7314, 0.8274], ["O", 0.4301, 0.6888, 0.7834], ["Zr", 0.4125, 0.8883, 0.9145], ["O", 0.4309, 0.3427, 0.5455], ["O", 0.6172, 0.7524, 0.6248], ["O", 0.7879, 0.0803, 0.6373], ["O", 0.8451, 0.7494, 0.5548], ["O", 0.9102, 0.358, 0.6468], ["O", 0.2074, 0.3276, 0.6869], ["O", 0.2273, 0.2001, 0.4762], ["Zr", 0.0361, 0.3188, 0.6048], ["O", 0.1263, 0.8355, 0.5437], ["Zr", 0.3054, 0.2161, 0.5307], ["O", 0.6421, 0.6219, 0.9834], ["O", 0.0193, 0.5158, 0.8988], ["O", 0.9425, 0.9956, 0.5838], ["O", 0.4427, 0.3656, 0.7127], ["O", 0.0286, 0.7632, 0.9487], ["O", 0.4022, 0.1558, 0.7415], ["O", 0.0105, 0.2901, 0.953], ["O", 0.107, 0.1886, 0.7464], ["Hf", 0.3977, 0.394, 0.9111], ["O", 0.0488, 0.7266, 0.7762], ["Hf", 0.8205, 0.4752, 0.685], ["O", 0.8924, 0.1395, 0.7926], ["Zr", 0.6732, 0.6728, 0.8775], ["Hf", 0.1402, 0.6387, 0.9132], ["O", 0.6377, 0.5712, 0.6929], ["Hf", 0.0101, 0.0436, 0.7572], ["O", 0.7841, 0.3258, 0.8292], ["O", 0.8133, 0.4425, 0.9612], ["Hf", 0.5271, 0.4947, 0.5378], ["Hf", 0.1798, 0.8919, 0.858], ["O", 0.4134, 0.4461, 0.8235], ["O", 0.8902, 0.8905, 0.7594], ["Hf", 0.9265, 0.8262, 0.8173], ["O", 0.6073, 0.5962, 0.8196], ["Zr", 0.0231, 0.2726, 0.701], ["O", 0.7149, 0.4869, 0.5451], ["Hf", 0.4977, 0.062, 0.8357], ["O", 0.9385, 0.5324, 0.4862], ["Zr", 0.5894, 0.7702, 0.7852], ["O", 0.6563, 0.7759, 0.4726], ["Hf", 0.3089, 0.4349, 0.5986], ["O", 0.0792, 0.9533, 0.8084], ["O", 0.6354, 0.1369, 0.9888], ["O", 0.3277, 0.8026, 0.6308], ["Zr", 0.404, 0.6212, 0.8459], ["O", 0.0945, 0.0065, 0.9014], ["O", 0.2604, 0.5421, 0.7434], ["O", 0.5284, 0.5199, 0.4763], ["O", 0.5122, 0.7706, 0.8657], ["O", 0.2863, 0.5418, 0.8906], ["O", 0.5004, 0.2729, 0.9553], ["Hf", 0.8483, 0.1475, 0.854], ["O", 0.8963, 0.8882, 0.9869], ["Hf", 0.7414, 0.2338, 0.7755], ["O", 0.3637, 0.57, 0.5614], ["Zr", 0.1242, 0.1836, 0.913], ["Hf", 0.1848, 0.5176, 0.6881], ["O", 0.6149, 0.8224, 0.7236], ["O", 0.3317, 0.0329, 0.6778], ["O", 0.3271, 0.8531, 0.7326], ["Zr", 0.2479, 0.712, 0.7642], ["O", 0.8436, 0.6462, 0.7156], ["O", 0.7513, 0.7695, 0.8226], ["Hf", 0.9764, 0.7698, 0.7201], ["O", 0.6732, 0.119, 0.8308], ["O", 0.9496, 0.9613, 0.4845], ["O", 0.0735, 0.9352, 0.708], ["O", 0.7815, 0.2351, 0.9058], ["Hf", 0.7157, 0.7389, 0.6794], ["O", 0.7755, 0.0172, 0.9409], ["Hf", 0.4191, 0.327, 0.7767], ["O", 0.2592, 0.7903, 0.9059], ["Zr", 0.8459, 0.4036, 0.5133], ["O", 0.6237, 0.124, 0.4452], ["O", 0.4794, 0.9665, 0.4769], ["O", 0.6763, 0.3541, 0.6627], ["O", 0.0366, 0.4225, 0.4234], ["O", 0.1274, 0.6316, 0.4509], ["O", 0.5248, 0.5342, 0.8904], ["Hf", 0.4491, 0.6958, 0.6012], ["O", 0.1446, 0.7073, 0.6966], ["Hf", 0.2333, 0.8813, 0.6791], ["O", 0.5939, 0.3431, 0.7832], ["O", 0.2004, 0.3078, 0.5685], ["Hf", 0.9534, 0.0089, 0.6469], ["O", 0.2726, 0.2667, 0.9008], ["O", 0.0156, 0.4672, 0.7044], ["O", 0.8766, 0.9671, 0.8604], ["Hf", 0.4926, 0.7989, 0.5], ["O", 0.3557, 0.5537, 0.6488], ["O", 0.3283, 0.9913, 0.9563], ["Zr", 0.2477, 0.9059, 0.5799], ["O", 0.6616, 0.1087, 0.7384], ["O", 0.7579, 0.508, 0.8791], ["O", 0.374, 0.3701, 0.4464], ["Hf", 0.9099, 0.887, 0.9179], ["Hf", 0.5259, 0.4549, 0.6652], ["O", 0.7867, 0.767, 0.911], ["O", 0.1654, 0.599, 0.9725], ["O", 0.5539, 0.526, 0.6047], ["Hf", 0.9571, 0.882, 0.5406], ["Zr", 0.3583, 0.2164, 0.6813], ["O", 0.5383, 0.029, 0.8983], ["O", 0.2999, 0.0663, 0.5605], ["O", 0.3526, 0.4336, 0.9684], ["O", 0.4061, 0.1979, 0.8179], ["O", 0.4116, 0.3203, 0.6321], ["Zr", 0.8898, 0.4004, 0.9076], ["O", 0.1431, 0.1384, 0.9824], ["O", 0.9969, 0.244, 0.8743], ["O", 0.569, 0.6794, 0.5459], ["O", 0.347, 0.749, 0.4714], ["O", 0.821, 0.3226, 0.7266], ["Zr", 0.7292, 0.6471, 0.5831], ["Zr", 0.7175, 0.178, 0.6793], ["O", 0.9116, 0.115, 0.7038], ["O", 0.5411, 0.121, 0.6737], ["O", 0.1417, 0.4682, 0.6221], ["O", 0.8681, 0.8467, 0.6703], ["Zr", 0.4935, 0.0113, 0.7241], ["Hf", 0.6266, 0.1672, 0.9235], ["O", 0.5488, 0.2956, 0.8824], ["O", 0.3428, 0.9711, 0.8586], ["O", 0.942, 0.3185, 0.5534]]}, "structure_after_r2scan": {"lattice_angstrom": [[11.106, 0.0, 0.0], [0.0, 11.106, 0.0], [0.0, 0.0, 32.187]], "sites_fractional": [["Si", 0.9316, 0.9365, 0.4348], ["Ge", 0.2673, 0.2584, 0.4262], ["Si", 0.0032, 0.5552, 0.4422], ["Ge", 0.2396, 0.7274, 0.4297], ["Si", 0.5249, 0.0195, 0.4324], ["Ge", 0.7259, 0.2299, 0.425], ["Si", 0.4717, 0.4692, 0.4316], ["Ge", 0.7528, 0.7969, 0.4287], ["Si", 0.1197, 0.3608, 0.3868], ["Ge", 0.3822, 0.1156, 0.3881], ["Si", 0.1087, 0.8718, 0.3941], ["Ge", 0.3769, 0.6151, 0.3868], ["Si", 0.6132, 0.3737, 0.3869], ["Ge", 0.8789, 0.111, 0.3913], ["Si", 0.613, 0.8837, 0.3843], ["Ge", 0.8663, 0.6369, 0.3927], ["Si", 0.9972, 0.2397, 0.3451], ["Ge", 0.2396, 0.9948, 0.3476], ["Si", 0.9992, 0.7479, 0.3464], ["Ge", 0.2419, 0.4945, 0.3445], ["Si", 0.4988, 0.246, 0.3439], ["Ge", 0.7461, 0.0018, 0.3433], ["Si", 0.4987, 0.7469, 0.3447], ["Ge", 0.7471, 0.5016, 0.3473], ["Si", 0.1223, 0.125, 0.3019], ["Ge", 0.3778, 0.375, 0.3019], ["Si", 0.1223, 0.625, 0.3019], ["Ge", 0.3778, 0.875, 0.3019], ["Si", 0.6223, 0.125, 0.3019], ["Ge", 0.8778, 0.375, 0.3019], ["Si", 0.6223, 0.625, 0.3019], ["Ge", 0.8778, 0.875, 0.3019], ["Si", 0.0027, 0.0, 0.2588], ["Ge", 0.2472, 0.25, 0.2588], ["Si", 0.0027, 0.5, 0.2588], ["Ge", 0.2472, 0.75, 0.2588], ["Si", 0.5027, 0.0, 0.2588], ["Ge", 0.7472, 0.25, 0.2588], ["Si", 0.5027, 0.5, 0.2588], ["Ge", 0.7472, 0.75, 0.2588], ["Si", 0.1223, 0.375, 0.2157], ["Ge", 0.3778, 0.125, 0.2157], ["Si", 0.1223, 0.875, 0.2157], ["Ge", 0.3778, 0.625, 0.2157], ["Si", 0.6223, 0.375, 0.2157], ["Ge", 0.8778, 0.125, 0.2157], ["Si", 0.6223, 0.875, 0.2157], ["Ge", 0.8778, 0.625, 0.2157], ["Si", 0.0027, 0.25, 0.1725], ["Ge", 0.2472, 0.0, 0.1725], ["Si", 0.0027, 0.75, 0.1725], ["Ge", 0.2472, 0.5, 0.1725], ["Si", 0.5027, 0.25, 0.1725], ["Ge", 0.7472, 0.0, 0.1725], ["Si", 0.5027, 0.75, 0.1725], ["Ge", 0.7472, 0.5, 0.1725], ["Si", 0.1223, 0.125, 0.1294], ["Ge", 0.3778, 0.375, 0.1294], ["Si", 0.1223, 0.625, 0.1294], ["Ge", 0.3778, 0.875, 0.1294], ["Si", 0.6223, 0.125, 0.1294], ["Ge", 0.8778, 0.375, 0.1294], ["Si", 0.6223, 0.625, 0.1294], ["Ge", 0.8778, 0.875, 0.1294], ["Si", 0.0027, 0.0018, 0.0853], ["Ge", 0.248, 0.2507, 0.0875], ["Si", 0.0029, 0.5013, 0.0857], ["Ge", 0.2508, 0.75, 0.0854], ["Si", 0.5054, 0.997, 0.0854], ["Ge", 0.7502, 0.2492, 0.0859], ["Si", 0.4999, 0.5026, 0.0871], ["Ge", 0.7507, 0.7499, 0.0855], ["Si", 0.1268, 0.3768, 0.0442], ["Ge", 0.383, 0.1314, 0.0451], ["Si", 0.1257, 0.8764, 0.0423], ["Ge", 0.3881, 0.6328, 0.0421], ["Si", 0.622, 0.3782, 0.0457], ["Ge", 0.8837, 0.1314, 0.0405], ["Si", 0.6288, 0.8745, 0.0406], ["Ge", 0.8877, 0.6314, 0.0411], ["Si", 0.032, 0.2374, 0.0002], ["Ge", 0.2437, 0.0201, 0.0028], ["Si", 0.9866, 0.7802, 0.9983], ["Ge", 0.2526, 0.5063, 0.0036], ["Si", 0.5253, 0.236, 0.0038], ["Ge", 0.7579, 0.0021, 0.9975], ["Si", 0.5391, 0.7248, 0.9981], ["Ge", 0.7402, 0.5122, 0.0042], ["O", 0.7722, 0.2976, 0.4723], ["O", 0.1199, 0.926, 0.6293], ["O", 0.3983, 0.8256, 0.5568], ["O", 0.4879, 0.7813, 0.9556], ["O", 0.0434, 0.1641, 0.6422], ["O", 0.7938, 0.5872, 0.636], ["Hf", 0.609, 0.4108, 0.8433], ["O", 0.5038, 0.9388, 0.7885], ["O", 0.0105, 0.7721, 0.8703], ["O", 0.2299, 0.72, 0.8282], ["O", 0.4132, 0.6785, 0.7844], ["Zr", 0.3983, 0.882, 0.9144], ["O", 0.4176, 0.3396, 0.5453], ["O", 0.605, 0.7449, 0.6253], ["O", 0.7776, 0.075, 0.6356], ["O", 0.8371, 0.7327, 0.5549], ["O", 0.897, 0.3454, 0.6468], ["O", 0.1945, 0.3144, 0.6866], ["O", 0.2236, 0.2001, 0.4756], ["Zr", 0.0242, 0.3088, 0.6041], ["O", 0.1148, 0.8218, 0.545], ["Zr", 0.2963, 0.2087, 0.5306], ["O", 0.6343, 0.6211, 0.9838], ["O", 0.0052, 0.5085, 0.8989], ["O", 0.9295, 0.9774, 0.5836], ["O", 0.4303, 0.3563, 0.7117], ["O", 0.0165, 0.7568, 0.9491], ["O", 0.3937, 0.1496, 0.7411], ["O", 0.9969, 0.2826, 0.9534], ["O", 0.0903, 0.1774, 0.7463], ["Hf", 0.3839, 0.3856, 0.9117], ["O", 0.0309, 0.7143, 0.7765], ["Hf", 0.8082, 0.4651, 0.6845], ["O", 0.8754, 0.1301, 0.7922], ["Zr", 0.6586, 0.6636, 0.878], ["Hf", 0.1266, 0.6311, 0.9136], ["O", 0.6206, 0.5636, 0.6931], ["Hf", 0.9927, 0.0334, 0.7569], ["O", 0.7691, 0.3178, 0.8282], ["O", 0.8014, 0.4391, 0.9612], ["Hf", 0.5148, 0.4906, 0.537], ["Hf", 0.1648, 0.8824, 0.8576], ["O", 0.3991, 0.4388, 0.8238], ["O", 0.8742, 0.8798, 0.7596], ["Hf", 0.9097, 0.8161, 0.8176], ["O", 0.5916, 0.5873, 0.8201], ["Zr", 0.011, 0.2614, 0.7], ["O", 0.7018, 0.4812, 0.545], ["Hf", 0.4793, 0.0589, 0.8358], ["O", 0.9344, 0.5312, 0.4856], ["Zr", 0.5699, 0.7629, 0.7873], ["O", 0.654, 0.7759, 0.473], ["Hf", 0.2964, 0.4276, 0.598], ["O", 0.063, 0.9432, 0.8082], ["O", 0.6264, 0.1333, 0.989], ["O", 0.3138, 0.7927, 0.6308], ["Zr", 0.3883, 0.6118, 0.8469], ["O", 0.0783, 0.9966, 0.9014], ["O", 0.2459, 0.5247, 0.7437], ["O", 0.5242, 0.5188, 0.4757], ["O", 0.4976, 0.7631, 0.8645], ["O", 0.2719, 0.5327, 0.8914], ["O", 0.4921, 0.2693, 0.9556], ["Hf", 0.8331, 0.1395, 0.8536], ["O", 0.8883, 0.8871, 0.9864], ["Hf", 0.7254, 0.2268, 0.7751], ["O", 0.3516, 0.5657, 0.5618], ["Zr", 0.1093, 0.174, 0.9134], ["Hf", 0.1722, 0.5052, 0.6876], ["O", 0.5971, 0.8154, 0.7245], ["O", 0.3244, 0.0189, 0.6799], ["O", 0.3014, 0.8353, 0.7345], ["Zr", 0.2289, 0.6952, 0.765], ["O", 0.8292, 0.6357, 0.7153], ["O", 0.7346, 0.7593, 0.8231], ["Hf", 0.9616, 0.7595, 0.72], ["O", 0.656, 0.1125, 0.8307], ["O", 0.9465, 0.9514, 0.4846], ["O", 0.058, 0.9242, 0.7076], ["O", 0.7649, 0.2297, 0.905], ["Hf", 0.6989, 0.7295, 0.6806], ["O", 0.7615, 0.0113, 0.9409], ["Hf", 0.401, 0.3221, 0.776], ["O", 0.2461, 0.7823, 0.9057], ["Zr", 0.8371, 0.4052, 0.5126], ["O", 0.623, 0.1209, 0.4456], ["O", 0.4746, 0.965, 0.4758], ["O", 0.663, 0.3473, 0.6614], ["O", 0.0347, 0.4232, 0.4224], ["O", 0.1243, 0.6309, 0.451], ["O", 0.5101, 0.5257, 0.8908], ["Hf", 0.4377, 0.693, 0.6001], ["O", 0.1278, 0.6928, 0.6965], ["Hf", 0.2202, 0.8703, 0.6797], ["O", 0.5764, 0.3334, 0.7832], ["O", 0.1885, 0.2982, 0.5685], ["Hf", 0.9398, 0.9972, 0.6464], ["O", 0.2574, 0.2591, 0.9023], ["O", 0.0018, 0.4544, 0.704], ["O", 0.8599, 0.959, 0.86], ["Hf", 0.4884, 0.7983, 0.4995], ["O", 0.3392, 0.5404, 0.6497], ["O", 0.3139, 0.986, 0.9556], ["Zr", 0.2351, 0.8976, 0.58], ["O", 0.6505, 0.0989, 0.7374], ["O", 0.7426, 0.4988, 0.8789], ["O", 0.3685, 0.373, 0.4455], ["Hf", 0.8963, 0.8801, 0.918], ["Hf", 0.5122, 0.4469, 0.6644], ["O", 0.7741, 0.7588, 0.9107], ["O", 0.1553, 0.5922, 0.9723], ["O", 0.5401, 0.5207, 0.6045], ["Hf", 0.9464, 0.8668, 0.5397], ["Zr", 0.349, 0.2053, 0.6808], ["O", 0.5209, 0.0234, 0.8982], ["O", 0.2838, 0.0583, 0.56], ["O", 0.344, 0.4277, 0.969], ["O", 0.3851, 0.1923, 0.8169], ["O", 0.3982, 0.3115, 0.6313], ["Zr", 0.8759, 0.3932, 0.908], ["O", 0.1321, 0.1335, 0.9829], ["O", 0.9812, 0.2339, 0.8747], ["O", 0.5586, 0.6747, 0.5457], ["O", 0.344, 0.7459, 0.4714], ["O", 0.8034, 0.3119, 0.7258], ["Zr", 0.7164, 0.638, 0.5836], ["Zr", 0.7074, 0.1719, 0.6779], ["O", 0.897, 0.1044, 0.7032], ["O", 0.5308, 0.1145, 0.6728], ["O", 0.1275, 0.4572, 0.6221], ["O", 0.8521, 0.8369, 0.6706], ["Zr", 0.4885, 0.0056, 0.7243], ["Hf", 0.613, 0.1589, 0.9237], ["O", 0.5315, 0.2858, 0.8816], ["O", 0.3264, 0.9643, 0.8582], ["O", 0.9307, 0.3182, 0.5529]]}, "definitions": "The barrier for holes is the channel's valence edge less the insulator's, and that for electrons is the insulator's conduction edge less the channel's. By our own rule, the glass's valence edge passes over one filled level for every 20 anions, which in oxides usually puts it 0.2 to 0.7 eV under the highest, and with nitrogen can put it further. Its conduction edge passes over up to as many empty levels that are spread over fewer than ten atoms.", "run_times": ["r²SCAN and HSE06 on the channel's crystal in our DFT code (8 atoms): 40 s on 16 vCPUs (AMD EPYC).", "melt, quench and vibrations of the glass with PET-MAD, 6 runs (99 atoms): 1,323 to 3,395 s each on 4 vCPUs (AMD EPYC, Intel Xeon).", "r²SCAN relaxation of the glass in our DFT code, 6 runs (99 atoms): 97 to 280 s each on 16 vCPUs (AMD EPYC, Intel Xeon).", "levels of the glass in our DFT code, once with HSE06 and twice with dielectric-dependent PBE0, 6 runs (99 atoms): 339 to 911 s each on 16 vCPUs (AMD EPYC, Intel Xeon).", "melt and quench of the insulator on the channel with PET-MAD, 10 runs (224 atoms): 705 to 1,333 s each on 16 vCPUs (AMD EPYC, Intel Xeon).", "r²SCAN relaxation of the stack in our DFT code, 10 runs (224 atoms): 188 to 501 s each on 16 vCPUs (AMD EPYC, Intel Xeon)."]}